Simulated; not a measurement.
{"formula": "Pm5Sm3N8", "space_group": "R-3m", "property": "band gap", "method": {"name": "HSE06, without phonons or spin–orbit coupling", "program": "our DFT code", "known_error": "In our tests on six semiconductors with 4f electrons in the core, HSE06's gap was narrower than the measured one, mostly an edge of absorption, by 0.35 eV on average and by up to 0.6."}, "notes": ["Real 4f levels can lie within the gap, and absorb light below it.", "The remaining notes are on the crystal's structure and ground state.", "Pm and Sm are calculated as trivalent, with their 4f electrons held in the core, so those moments and levels are left out. Their PAW files are pslibrary's, regenerated with an added f projector that was set by agreement with VASP.", "Sm's empty 4f level may really lie below the conduction band, and narrow the gap."], "values": {"band_gap_eV": 0.63, "gap_type": "direct", "valence_top_at": "Γ", "conduction_bottom_at": "Γ", "least_direct_gap_eV": 0.63}, "structure": {"cell": {"a": 7.191, "c": 17.614}, "sites": [["Pm", "3a", 0, 0, 0], ["Pm", "3b", 0, 0, 0.5], ["Pm", "9d", 0.5, 0, 0.5], ["Sm", "9e", 0.5, 0, 0], ["N", "6c", 0, 0, 0.2507], ["N", "18h", 0.1662, 0.8338, 0.5838]], "relaxed_in": "r²SCAN", "starting_structure": "a calculated one from the Alexandria database"}, "ground_state": {"method": "r²SCAN", "program": "our DFT code", "energy_above_hull_meV_per_atom": 1, "band_gap_eV": 0.16, "magnetic_order_without_4f_moments": "none"}, "run_times": {"this_property": ["Our DFT code, HSE06 single point (16 atoms, 4×4×4 k-mesh): 1.7 min on 16 vCPUs (Intel Xeon).", "Our DFT code, HSE06 single point with band energies (16 atoms, 4×4×4 k-mesh, bands at 3 k-points): 6.3 min on 16 vCPUs (Intel Xeon).", "Together these used 2.1 vCPU-hours."]}}